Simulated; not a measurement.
{"formula": "Tl5NpS4", "space_group": "C2/m", "property": "orbital make-up of the electronic states", "method": {"name": "r²SCAN+rVV10, with Löwdin's projections of the states", "program": "our DFT code", "known_error": "In our tests on 61 crystals, our DFT code and VASP agreed within 0.05 eV on a centre and 1 point on a share nine times in ten, but another choice of orbitals often changes a share by 10 to 60% of itself, and typically moves a centre by 0.1 eV, or by 0.3 for an early metal's d and 0.7 for a metal's p."}, "notes": ["Our DFT code projects the states on free atoms' orbitals, made orthogonal by Löwdin's method, and our own script averages over energy, so counts and shares are approximate.", "A shell's centre is the mean energy of the middle 80% of its filled states, over all its element's atoms, and its marks are the means around their 10% and 90% points. Its count includes its share of the bonds, so a formally empty shell has one too.", "Energies are from the Fermi level, and states are counted down to −12 eV, or −17 for Tl 6s, Tl 6p, Np 6d and S 3p. A shell may have gaps between its marks, so its centre is a mean and needn't be a level. Weight in a distant band can pull a mark far out, and the centre too.", "In reality the 5f states of Np are much changed by spin–orbit coupling and by correlation, which are left out, so their figures are only a rough guide.", "Densities of states are of both spins, and are converged to about 5%, except beside narrow peaks and in dips. Those at the Fermi level are averaged over about 0.1 eV, so beside a steep edge they take in its tail.", "The rest of the states lies in shells that aren't named, such as most elements' outer s, or in no orbital, as between the atoms. Most metals' empty p shells aren't projected on, so their neighbours' counts and shares take in part of that weight.", "The d shell of Np is wide enough to take in part of the neighbours' states, so its weight in the filled states and at the Fermi level can be too high.", "These states are calculated without spin–orbit coupling, which would split Tl 6p.", "The remaining notes are on the crystal's structure and ground state.", "A partly filled 5f shell has several states in r²SCAN, and a calculation can end in one that is up to 0.1 eV per atom above the lowest, with another gap and another ranking of the magnetic orders.", "The ground state's moments on neptunium are the spins alone, without the orbital moments that spin–orbit coupling brings. The real moments on neptunium, and their order, may be quite different, or they may vanish.", "r²SCAN puts the filled 5f levels of neptunium too high and the empty ones too low, which can close a gap, and then makes its magnetic order unreliable.", "r²SCAN+rVV10 can give a metal moments that are too large, or that the real one lacks, and can choose the wrong order."], "caution": "The crystal's structure or ground state is in some doubt; see the notes after the results.", "structure": {"cell": {"a": 18.075, "b": 4.116, "c": 8.323, "beta": 111.79}, "sites": [["Tl", "2a", 0, 0, 0], ["Tl", "4i", 0.303, 0, 0.1908], ["Tl", "4i", 0.3466, 0, 0.7117], ["Np", "2c", 0, 0, 0.5], ["S", "4i", 0.161, 0, 0.538], ["S", "4i", 0.468, 0, 0.2564]], "relaxed_in": "r²SCAN+rVV10", "starting_structure": "a calculated one from the Alexandria database"}, "values": {"filled_shells": {"Tl 6s": {"electrons_per_atom": 1.7, "centre_eV": -5.62, "lower_mark_eV": -7.6, "upper_mark_eV": -2.1}, "Tl 6p": {"electrons_per_atom": 1.1, "centre_eV": null, "lower_mark_eV": null, "upper_mark_eV": -2.0}, "Np 6d": {"electrons_per_atom": 2.0, "centre_eV": null, "lower_mark_eV": null, "upper_mark_eV": -2.2}, "Np 5f": {"electrons_per_atom": 4.2, "centre_eV": -0.7, "lower_mark_eV": -2.3, "upper_mark_eV": -0.3}, "S 3p": {"electrons_per_atom": 4.6, "centre_eV": -3.19, "lower_mark_eV": -5.8, "upper_mark_eV": -2.0}}, "states_at_the_fermi_level_per_eV_per_atom": 0.19, "mean_states_per_eV_per_atom_in_ranges_from_the_fermi_level": {"−1.5 to 0 eV": 0.3, "−0.3 to 0 eV": 0.17, "0 to 0.3 eV": 0.16, "0 to 1.5 eV": 0.39}, "shares_at_the_fermi_level_percent": {"Np 5f": 40, "Tl 6p": 38, "S 3p": 11, "Tl 6s": 3, "Np 6d": 2, "the rest": 5}, "states_at_the_fermi_level_per_eV_per_atom_of_its_element": {"Tl 6s": 0.012, "Tl 6p": 0.15, "Np 6d": 0.032, "Np 5f": 0.76, "S 3p": 0.052}}, "ground_state": {"method": "r²SCAN+rVV10", "program": "our DFT code", "energy_above_hull_meV_per_atom": 29, "magnetic_order": "ferromagnetic", "kind_of_order_is_decided_in_this_method": false}, "notes_on_the_results": {"notes": ["Part of Tl 6p lies far down, among the s bands, which pull its lower mark down to −12.7 eV, and can pull its centre too, which comes out at −4.82 eV, so neither is given as a value.", "Part of Np 6d lies far down, among the s bands, which pull its lower mark down to −13.3 eV, and can pull its centre too, which comes out at −5.16 eV, so neither is given as a value.", "Within 1.5 eV of the Fermi level the density of states, per eV and atom and averaged over about 0.1 eV, is highest (0.97) at +1.45 eV. Within 1.5 eV of the Fermi level it is lowest (0.006) at −0.95 eV.", "The remaining notes are on the crystal's structure and ground state.", "The magnetic order is undecided, since an order that lay near or below parallel spins in rougher runs has no final run on this structure.", "A distortion to a lower symmetry strains the crystal by up to 0.5% and shifts atoms by up to 0.01 Å, which is averaged out in the structure that is given.", "Spin–orbit coupling takes the ground state's density of states at the Fermi level from 0.19 to 0.23 per eV per atom."]}, "run_times": {"this_property": ["Our DFT code, r²SCAN+rVV10 single point with density of states (20 atoms, 5×5×5 k-mesh, 720-point k-mesh for the density of states, spin-polarised): 18 min on 16 vCPUs (Intel Xeon)."]}}